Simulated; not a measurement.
{"formula": "Ba2GaTeSe5", "space_group": "Cmc2_1", "property": "electric field gradients and quadrupole couplings", "method": {"name": "r²SCAN+rVV10", "program": "dft", "known_error": "In our tests on 74 crystals, 83 quadrupole couplings of various elements lay typically 10% from the measured ones, and within 25% four times in five, though small ones can be far off."}, "notes": ["The gradients are for atoms at rest. Vzz is the tensor's principal value of largest size. A coupling is the size of eQVzz/h, for the isotope's tabulated quadrupole moment Q (Stone, IAEA, INDC(NDS)-0833, 2021). A site's number counts its element's sites in the structure's order.", "Spin–orbit coupling is left out, which can move the gradients at and beside Te. In our tests it moved some heavy elements' by next to nothing, and Bi's in Bi₂Se₃ by over half."], "caution": "Some of these results are doubtful; see the notes after them.", "values": {"sites": {"Ba1": {"Vzz_1e21_V_per_m2": 3.32, "asymmetry": 0.09, "isotope": "137Ba", "quadrupole_coupling_size_MHz": 19.0, "highest_NQR_line_MHz": 9.49}, "Ba2": {"Vzz_1e21_V_per_m2": 6.31, "asymmetry": 0.01, "isotope": "137Ba", "quadrupole_coupling_size_MHz": 36.0, "highest_NQR_line_MHz": 18.0}, "Ga": {"Vzz_1e21_V_per_m2": -5.34, "asymmetry": 0.17, "Vzz_axis": "at 30° to its shortest bond (to Se)", "isotope": "69Ga", "quadrupole_coupling_size_MHz": 22.1, "highest_NQR_line_MHz": 11.1}, "Te": {"Vzz_1e21_V_per_m2": -54.2, "asymmetry": 0.14}, "Se1": {"Vzz_1e21_V_per_m2": 24.5, "asymmetry": 0.23}, "Se2": {"Vzz_1e21_V_per_m2": 40.6, "asymmetry": 0.74}, "Se3": {"Vzz_1e21_V_per_m2": 19.5, "asymmetry": 0.0}, "Se4": {"Vzz_1e21_V_per_m2": 39.8, "asymmetry": 0.02}, "Se5": {"Vzz_1e21_V_per_m2": 22.6, "asymmetry": 0.01}}}, "structure": {"cell": {"a": 4.472, "b": 18.193, "c": 13.06}, "sites": [["Ba", "4a", 0, 0.1088, 0], ["Ba", "4a", 0, 0.1338, 0.3645], ["Ga", "4a", 0, 0.4399, 0.2736], ["Te", "4a", 0, 0.2093, 0.6512], ["Se", "4a", 0, 0.0363, 0.6774], ["Se", "4a", 0, 0.2915, 0.041], ["Se", "4a", 0, 0.3165, 0.3382], ["Se", "4a", 0, 0.351, 0.6803], ["Se", "4a", 0, 0.4864, 0.9242]], "relaxed_in": "r²SCAN+rVV10", "starting_structure": "a calculated one from the Alexandria database"}, "ground_state": {"method": "r²SCAN+rVV10", "program": "dft", "energy_above_hull_meV_per_atom": 73, "magnetic_order": "none"}, "notes_on_the_results": {"notes": ["By Löwdin's projections, Ga's p orbital along the axis of Vzz holds 0.60 electrons, and the two across it 0.57 each on average. These counts move charge from anions to cations, so they compare only between sites with like neighbours, and to about 0.03 electron. In our tests an imbalance of under 0.2 electron followed the gradient poorly.", "At Ba1, Ba2, Te, Se1, Se2, Se3, Se4 and Se5, a coarser mesh of k-points may change the gradient by up to a quarter, or by 0.04 × 10²¹ V/m² where it is small."]}, "run_times": {"this_property": ["r²SCAN+rVV10 single point with electric field gradients, 2 runs (18 atoms): 43 s (180 k-points) and 50 s (432 k-points) on 16 vCPUs (AMD EPYC).", "r²SCAN+rVV10 single point (18 atoms, 180 k-points): 69 s on 16 vCPUs (AMD EPYC).", "Together these used 43 vCPU-minutes."]}}